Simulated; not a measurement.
{"formula": "WCl6", "space_group": "R-3", "property": "relaxed structure and ground state", "method": {"name": "vdW-DF2", "program": "VASP 6.6.1", "in_general": "The crystal is relaxed with density functional theory in VASP, a plane-wave PAW code, using vdW-DF2, a nonlocal van der Waals functional, with spin. DFT starts from a learned potential's guess (PET-MAD or PET-OMat) where that lies near the starting structure, and from the starting structure too where the guess goes far. A few collinear magnetic orders are tried wherever a moment survives, and the relaxation keeps the starting symmetry unless such an order lowers it. All this is at 0 K, for perfectly ordered crystals, without zero-point energy, spin–orbit coupling or a Hubbard U. VASP gives the energies, forces and stresses, and our own optimiser moves the atoms and the cell, with the stress corrected for the finite cutoff."}, "structure": {"cell": {"a": 6.251, "c": 17.105}, "sites": [["W", "3a", 0, 0, 0], ["Cl", "18f", 0.0055, 0.3092, 0.0793]], "relaxed_in": "vdW-DF2", "starting_structure": "a measured one from the Crystallography Open Database", "before_relaxation": {"space_group": "R-3", "cell": {"a": 6.088, "c": 16.68}, "sites": [["W", "3a", 0, 0, 0], ["Cl", "18f", 0, 0.295, 0.08]]}}, "values": {"volume_Å3_per_atom": 27.56, "density_g_per_cm3": 3.41, "formation_energy_eV_per_atom": -1.15, "band_gap_eV": 1.54, "least_direct_gap_eV": 1.61, "magnetic_order": "none"}, "measured": ["Measured at an unlisted temperature: a = 6.088 Å and c = 16.680 Å (Recueil des Travaux Chimiques des Pays-Bas et de la Belgique 62, 197, 1943; COD 1537510). Cells that old were often given in kX units, and so may be 0.2% too short. The relaxed volume is 8.1% larger. In the measured cell, the relaxed fractional coordinates put every atom within 0.08 Å of its measured place."], "notes_on_the_results": {"notes": ["Relaxed WCl₆: space group R-3, 7 atoms in the primitive cell, 27.56 Å³ per atom, 3.41 g/cm³", "Neighbours: W has 6 Cl at 2.35 Å [WCl₆ octahedron]. Cl has 1 W at 2.35 Å.", "The strongest bonds, judged by their lengths, form separate WCl₆ groups, and the shortest contact between those is Cl–Cl at 3.59 Å.", "Formation energy: −1.150 eV per atom, from bcc W (space group Im-3m) and Cl₂ molecules.", "Magnetism: no moments survive from a start with parallel spins.", "Band gap (vdW-DF2): 1.54 eV, indirect, from a point near k = (0.64, −0.36, 0.91) to Γ. The least direct gap is 1.61 eV, at Γ. Here k is in the reciprocal axes of the conventional cell."]}, "run_times": {"this_calculation": ["VASP, vdW-DF2 single point (7 atoms, 3×3×3 k-mesh, spin-polarised, light settings): 45 s on 16 vCPUs (Intel Xeon).", "The learned potential PET-OMat, finite-difference Hessian to precondition DFT's relaxation, 2 runs (7 atoms): 10 to 11 s each on 4 vCPUs (AMD EPYC).", "VASP, vdW-DF2 relaxation, 2 runs (7 atoms): 2.5 min (3×3×3 k-mesh, 6 steps) and 2.9 min (100 k-points, 4 steps) on 16 vCPUs (AMD EPYC).", "VASP, vdW-DF2 single point with band energies, 2 runs (7 atoms, 4×4×4 k-mesh): 50 s (bands at 15 k-points) and 94 s (bands at 125 k-points) on 16 vCPUs (AMD EPYC).", "Together these used 2.3 vCPU-hours."]}}